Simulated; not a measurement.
{"formula": "CsK3Na2Bi2", "space_group": "P3m1", "property": "relaxed structure and formation energy", "method": {"name": "r²SCAN+rVV10", "program": "dft"}, "notes": ["A learned potential took the relaxation's first steps, and DFT finished it. No distortion of lower symmetry was looked for, except any that an order of spins or orbitals brings, so the crystal may be unstable against one.", "The hull is built from a list of measured and predicted phases of these elements, in the same method. Most of those were relaxed by a learned potential and then loosely by DFT, which in a few left the potential's cell as it was.", "Without spin–orbit coupling, which lowers free atoms of Tl, Pb, Bi and Po, the cohesive energy is too high.", "A label such as K1 counts that element's sites, in the structure's order.", "The formation energy is relative to bcc Cs, bcc K, bcc Na and rhombohedral Bi.", "Our list of phases has no other structure of this formula, so none was compared.", "Without spin–orbit coupling, the gap in r²SCAN+rVV10 of a compound of Pb, Bi or Po can be far wider than the real one, as it is in PbTe and Bi₂Te₃.", "With spin–orbit coupling a gap in r²SCAN+rVV10 is usually too narrow, so it needn't be nearer the real one than the gap without."], "caution": "Some of these results are doubtful; see the notes after them.", "values": {"formation_energy_eV_per_atom": -0.517, "energy_above_hull_meV_per_atom": 24, "cohesive_energy_eV_per_atom": 1.88, "band_gap_eV": 0.37, "gap_is_direct": true, "least_direct_gap_eV": 0.37, "density_g_per_cm3": 3.62, "volume_Å3_per_atom": 40.97, "magnetic_order": "none", "formation_energy_with_spin_orbit_eV_per_atom": -0.509, "band_gap_with_spin_orbit_eV": 0.0, "states_at_fermi_level_with_spin_orbit_per_eV_per_atom": null, "dimensions_of_bonding": 3, "is_polar": true, "nearest_neighbours_Å": {"Na–Bi": 3.31, "K–Bi": 3.69, "K–K": 3.7, "K–Na": 3.7, "Cs–K": 3.83}, "neighbours": {"Cs": "4 K (1 at 3.83 and 3 at 3.92 Å), 4 Bi (3 at 3.89 and 1 at 3.98 Å) and 3 Na at 3.95 Å", "K1": "3 Na at 3.70 Å, 4 Bi (1 at 3.74 and 3 at 3.75 Å), 3 K at 3.82 Å and 1 Cs at 3.83 Å", "K2": "4 Bi (1 at 3.69 and 3 at 3.78 Å), 4 K (1 at 3.70 and 3 at 3.82 Å) and 3 Na at 3.76 Å", "K3": "1 K at 3.70 Å, 4 Bi (3 at 3.80 and 1 at 4.16 Å), 3 Na at 3.82 Å and 3 Cs at 3.92 Å", "Na1": "3 Bi at 3.31 Å, 3 K at 3.70 Å and 3 Cs at 3.95 Å", "Na2": "3 Bi at 3.31 Å and 6 K (3 at 3.76 and 3 at 3.82 Å)", "Bi1": "3 Na at 3.31 Å, 7 K (1 at 3.74, 3 at 3.78 and 3 at 3.80 Å) and 1 Cs at 3.98 Å", "Bi2": "3 Na at 3.31 Å, 5 K (1 at 3.69, 3 at 3.75 and 1 at 4.16 Å) and 3 Cs at 3.89 Å"}, "lowest_mixture_of_other_formulas": [{"formula": "CsK2Bi", "space_group": "Fm-3m", "share_of_atoms": 0.5, "formation_energy_eV_per_atom": -0.552, "structure_is_from": "the Materials Project"}, {"formula": "KNa2Bi", "space_group": "Fm-3m", "share_of_atoms": 0.5, "formation_energy_eV_per_atom": -0.53, "structure_is_from": "the Materials Project"}], "energy_above_that_mixture_meV_per_atom": 24}, "structure": {"cell": {"a": 5.724, "c": 11.548}, "sites": [["Cs", "1a", 0, 0, 0], ["K", "1a", 0, 0, 0.3317], ["K", "1b", "1/3", "2/3", 0.497], ["K", "1b", "1/3", "2/3", 0.8176], ["Na", "1c", "2/3", "1/3", 0.1872], ["Na", "1c", "2/3", "1/3", 0.6516], ["Bi", "1a", 0, 0, 0.6552], ["Bi", "1b", "1/3", "2/3", 0.1778]], "relaxed_in": "r²SCAN+rVV10", "before_relaxation": {"source": "a calculated one from the Open Quantum Materials Database", "space_group": "P3m1", "cell": {"a": 5.76, "c": 11.797}, "sites": [["Cs", "1a", 0, 0, 0], ["K", "1a", 0, 0, 0.3321], ["K", "1b", "1/3", "2/3", 0.4951], ["K", "1b", "1/3", "2/3", 0.8122], ["Na", "1c", "2/3", "1/3", 0.1862], ["Na", "1c", "2/3", "1/3", 0.6518], ["Bi", "1a", 0, 0, 0.655], ["Bi", "1b", "1/3", "2/3", 0.1772]]}}, "notes_on_the_results": {"notes": ["The values with spin–orbit coupling rest on a further run, with no atom moved. All the others leave it out. Its states at the Fermi level have no value with spin–orbit coupling, since the mesh of k-points doesn't resolve so few.", "With a gap as narrow as this crystal's, r²SCAN+rVV10 can put the wrong valley lowest, as it does in Ge.", "No moments survive from a start with parallel spins.", "The band gap is direct, at Γ.", "With spin–orbit coupling any gap is at most 0.05 eV."], "on_the_method": {"known_error": "On compounds with a large volume per atom in our tests, it missed measured formation enthalpies by 0.06 eV per atom and volumes by 1.7% on average. Its competing phases and elements may have used any of our builds. Put on one zero, their energies agreed within 0.13 meV per atom in nine of ten, but about one magnetic run in fifty ended in another state."}}, "run_times": {"relaxation_and_ground_state": ["The learned potential PET-MAD, first guess at the structure, which DFT may not use (8 atoms): 13 s on 4 vCPUs (AMD EPYC).", "r²SCAN+rVV10 single point, 4 runs (8 atoms): from 9 s (75 k-points, light settings) to 19 s (75 k-points, spin-polarised, light settings) on 4 vCPUs (AMD EPYC), summing to 56 s.", "r²SCAN+rVV10 relaxation, 2 runs (8 atoms): 11 s (196 k-points, 4 steps) and 14 s (75 k-points, 6 steps) on 16 vCPUs.", "r²SCAN+rVV10 single point with band energies (8 atoms, 72 k-points, bands at 68 k-points): 10 s on 16 vCPUs (AMD EPYC).", "r²SCAN+rVV10 single point with band energies (8 atoms, 72 k-points, bands at 3 k-points): 10 s on 4 vCPUs (AMD EPYC).", "r²SCAN+rVV10+SOC single point with band energies (8 atoms, 75 k-points, bands at 7 k-points): 9 s on 16 vCPUs (AMD EPYC).", "r²SCAN+rVV10+SOC single point with density of states (8 atoms, 75 k-points, 600-point k-mesh for the density of states): 53 s on 16 vCPUs (AMD EPYC).", "Together these used 31 vCPU-minutes."]}}